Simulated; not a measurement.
{"formula": "U4Ni11Ga20", "space_group": "C2/m", "property": "orbital make-up of the electronic states", "method": {"name": "r²SCAN, with Löwdin's projections of the states", "program": "our DFT code", "known_error": "In our tests on 61 crystals, our DFT code and VASP agreed within 0.05 eV on a centre and 1 point on a share nine times in ten, but another choice of orbitals often changes a share by 10 to 60% of itself, and typically moves a centre by 0.1 eV, or by 0.3 for an early metal's d and 0.7 for a metal's p."}, "notes": ["Our DFT code projects the states on free atoms' orbitals, made orthogonal by Löwdin's method, and our own script averages over energy, so counts and shares are approximate.", "A shell's centre is the mean energy of the middle 80% of its filled states, over all its element's atoms, and its marks are the means around their 10% and 90% points. Its count includes its share of the bonds, so a formally empty shell has one too.", "Energies are from the Fermi level, and states are counted down to −12 eV, or −17 for U 6d, Ga 4s and Ga 4p. A shell may have gaps between its marks, so its centre is a mean and needn't be a level. Weight in a distant band can pull a mark far out, and the centre too.", "In reality the 5f states of U are much changed by spin–orbit coupling and by correlation, which are left out, so their figures are only a rough guide.", "Densities of states are of both spins, and are converged to about 5%, except beside narrow peaks and in dips. Those at the Fermi level are averaged over about 0.1 eV, so beside a steep edge they take in its tail.", "The rest of the states lies in shells that aren't named, such as most elements' outer s, or in no orbital, as between the atoms. Most metals' empty p shells aren't projected on, so their neighbours' counts and shares take in part of that weight.", "The d shell of U is wide enough to take in part of the neighbours' states, so its weight in the filled states and at the Fermi level can be too high.", "The remaining notes are on the crystal's structure and ground state.", "A partly filled 5f shell has several states in r²SCAN, and a calculation can end in one that is up to 0.1 eV per atom above the lowest, with another gap and another ranking of the magnetic orders. In our tests, r²SCAN's volumes for metals with moments on uranium ran from 4% too small to 7% too large.", "DFT can miss strong correlation in the 5f bands of uranium, so the real states at the Fermi level may be quite different.", "r²SCAN can give a metal moments that are too large, or that the real one lacks, and can choose the wrong order."], "caution": "The crystal's structure or ground state is in some doubt; see the notes after the results.", "values": {"filled_shells": {"U 6d": {"electrons_per_atom": 3.1, "centre_eV": -3.34, "lower_mark_eV": -7.5, "upper_mark_eV": -0.7}, "U 5f": {"electrons_per_atom": 3.0, "centre_eV": -0.67, "lower_mark_eV": -2.4, "upper_mark_eV": -0.2}, "Ni 3d": {"electrons_per_atom": 8.8, "centre_eV": -2.1, "lower_mark_eV": -3.4, "upper_mark_eV": -1.0}, "Ga 4s": {"electrons_per_atom": 1.1, "centre_eV": -6.64, "lower_mark_eV": -9.7, "upper_mark_eV": -2.6}, "Ga 4p": {"electrons_per_atom": 2.1, "centre_eV": -3.6, "lower_mark_eV": -8.2, "upper_mark_eV": -0.8}}, "states_at_the_fermi_level_per_eV_per_atom": 0.46, "mean_states_per_eV_per_atom_in_ranges_from_the_fermi_level": {"−1.5 to 0 eV": 0.83, "−0.3 to 0 eV": 0.6, "0 to 0.3 eV": 0.41, "0 to 1.5 eV": 0.59}, "shares_at_the_fermi_level_percent": {"U 5f": 40, "Ni 3d": 26, "Ga 4p": 20, "U 6d": 8, "Ga 4s": 3, "the rest": 3}, "states_at_the_fermi_level_per_eV_per_atom_of_its_element": {"U 6d": 0.33, "U 5f": 1.61, "Ni 3d": 0.38, "Ga 4s": 0.026, "Ga 4p": 0.17}}, "structure": {"cell": {"a": 20.748, "b": 4.098, "c": 15.174, "beta": 124.75}, "sites": [["U", "4i", 0.2764, 0, 0.6792], ["U", "4i", 0.3836, 0, 0.1676], ["Ni", "2a", 0, 0, 0], ["Ni", "4i", 0.0051, 0, 0.6913], ["Ni", "4i", 0.1547, 0, 0.3856], ["Ni", "4i", 0.2553, 0, 0.8866], ["Ni", "4i", 0.3705, 0, 0.3984], ["Ni", "4i", 0.4763, 0, 0.8893], ["Ga", "4i", 0.0417, 0, 0.8814], ["Ga", "4i", 0.1008, 0, 0.4947], ["Ga", "4i", 0.1074, 0, 0.1887], ["Ga", "4i", 0.1284, 0, 0.6945], ["Ga", "4i", 0.2038, 0, 0.0032], ["Ga", "4i", 0.2516, 0, 0.2065], ["Ga", "4i", 0.3033, 0, 0.498], ["Ga", "4i", 0.3906, 0, 0.9496], ["Ga", "4i", 0.4357, 0, 0.7049], ["Ga", "4i", 0.4952, 0, 0.4108]], "relaxed_in": "r²SCAN", "starting_structure": "a measured one from the Crystallography Open Database"}, "ground_state": {"method": "r²SCAN", "program": "our DFT code", "energy_above_hull_meV_per_atom": 2, "magnetic_order": "antiferromagnetic"}, "notes_on_the_results": {"notes": ["Within 1.5 eV of the Fermi level the density of states, per eV and atom and averaged over about 0.1 eV, is highest (1.27) at the lower end of that range. Within 1.5 eV of the Fermi level it is lowest (0.32) at +0.60 eV.", "The remaining notes are on the crystal's structure and ground state.", "The ground state's moments on uranium are the spins alone, without the orbital moments that spin–orbit coupling brings. The real moments on uranium, and their order, may be quite different, and in many such metals they vanish."]}, "run_times": {"this_property": ["Our DFT code, r²SCAN single point with density of states (70 atoms, 60 k-points, 378-point k-mesh for the density of states, spin-polarised): 35 min on 32 vCPUs (Intel Xeon)."]}}